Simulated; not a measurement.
{"formula": "Rb3CoO3", "space_group": "P6_3/m", "property": "effective masses", "method": {"name": "r²SCAN+U without spin–orbit coupling or phonons, as the bare bands' conductivity masses, averaged over each edge's carriers at 300 K", "program": "The DFT code and BoltzTraP2 26.3.1"}, "notes": ["A carrier's mass is the harmonic mean over directions.", "The distance to the next band is the least at one k-point, among the states within 0.1 eV of the edge.", "A density-of-states mass is that of one band with both spins which would hold as many carriers.", "The moments are held in their order, which a real crystal may have lost at 300 K. Another order, even of nearly the same energy, can halve or double a heavy mass.", "Values are capped at 50 mₑ. A heavier mass is only rough, and the interpolation's noise can make it far too light.", "These masses can depend strongly on the U, and with the same U two codes differed by a quarter in one of our tests. Real carriers in such a crystal may hop as small polarons, which are left out.", "The remaining notes are on the crystal's structure and ground state.", "In our tests on oxides, the gap in r²SCAN with a U missed measured ones by 0.5 eV on average, and was about as often too wide as too narrow.", "r²SCAN+U can choose the wrong magnetic order, or give one to a crystal that really has none."], "caution": "Some of these results are doubtful; see the notes after them.", "structure": {"cell": {"a": 8.023, "c": 5.77}, "sites": [["Rb", "6h", 0.3675, 0.0973, 0.25], ["Co", "2c", "1/3", "2/3", 0.25], ["O", "6h", 0.1277, 0.6944, 0.25]], "relaxed_in": "r²SCAN+U (U = 2.3 eV on Co)", "starting_structure": "a calculated one, made by putting other elements into a structure from the Materials Project or the Crystallography Open Database and relaxing it with the learned potential PET-OMat"}, "values": {"electron_mass_mₑ": 0.59, "electron_masses_by_direction_mₑ": {"in the ab plane": 0.53, "along c": 0.75}, "electron_density_of_states_mass_mₑ": 0.35, "effective_density_of_conduction_states_at_300_K_per_cm3": 5.3e+18, "conduction_bottom_at": "Γ", "distance_to_the_next_conduction_band_of_its_spin_eV": 2.14, "distance_to_the_conduction_bottom_of_the_other_spin_eV": 0.2, "hole_mass_mₑ": 13, "hole_masses_by_direction_mₑ": {"in the ab plane": 8.8, "along c": "over 50"}, "hole_density_of_states_mass_mₑ": 19, "effective_density_of_valence_states_at_300_K_per_cm3": 2e+21, "valence_top_at": "Γ", "distance_to_the_next_valence_band_of_its_spin_eV": 0.0, "distance_to_the_valence_top_of_the_other_spin_eV": 0.64}, "ground_state": {"method": "r²SCAN+U", "program": "dft", "energy_above_hull_meV_per_atom": 0, "magnetic_order": "ferromagnetic"}, "notes_on_the_results": {"notes": ["Holes, whose edge lies at Γ: 8.77 mₑ in the ab plane and 290 along c, with a harmonic mean of 13.0. Their density-of-states mass, that of one band with both spins which would hold as many carriers as all their valleys do, is 18.7 mₑ. Two bands of one spin meet at the edge, to within 5 meV. The other spin's edge lies about 0.64 eV lower."], "on_the_method": {"known_error": "We have no test on magnets or on bands as narrow as its holes', whose masses depend strongly on the functional and the U, and whose real carriers often hop as small polarons."}}, "run_times": {"this_property": ["r²SCAN+U single point with band energies, 6 runs (14 atoms, 200 k-points, spin-polarised): from 16 s (bands at 1 k-point) to 51 s (bands at 320 k-points) on 16 vCPUs (Intel Xeon), summing to 3.1 min.", "BoltzTraP2, band interpolation and Boltzmann transport (14 atoms, 10 bands, 171 irreducible k-points): 6 s on 4 vCPUs (AMD EPYC).", "Together these used 50 vCPU-minutes."]}}